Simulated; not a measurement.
{"formula": "YScO2Te", "space_group": "P2_1/m", "property": "electronic permittivity and Born charges", "method": {"name": "HSE06 perturbation theory, with the ions held, on the structure from r²SCAN", "program": "dft", "known_error": "In our tests of HSE06 on 19 crystals without moments, the electronic permittivity was typically 2% from the measured one, and at worst 35% too low."}, "notes": ["The indices and the reflectance, at normal incidence, hold well below the gap and above the vibrations, and the polarisability is by Clausius and Mossotti's relation. A single permittivity is a mean over directions, and the single index and the reflectance follow from the mean electronic permittivity. The principal indices are listed lowest first, and the birefringence is their spread.", "Tensors have x along a and y in the plane of a and b, and a Born tensor is that of the atom at its site's listed position, with a row for each direction of the field. An element's sites are numbered in the structure's order.", "The structure's stability wasn't tested in HSE06.", "The values leave out spin–orbit coupling.", "The remaining notes are on the crystal's structure and ground state.", "The gap in r²SCAN is typically 20 to 30% too narrow, by our tests."], "caution": "Some of these results are doubtful; see the notes after them.", "structure": {"cell": {"a": 6.634, "b": 3.987, "c": 7.454, "beta": 108.28}, "sites": [["Y", "2e", 0.177, 0.25, 0.4276], ["Sc", "2e", 0.1423, 0.25, 0.9147], ["O", "2e", 0.982, 0.25, 0.6309], ["O", "2e", 0.9812, 0.25, 0.1092], ["Te", "2e", 0.5409, 0.25, 0.2455]], "relaxed_in": "r²SCAN", "starting_structure": "a calculated one from the Alexandria database"}, "values": {"electronic_permittivity": 5.9, "refractive_index": 2.43, "principal_refractive_indices": [2.312, 2.43, 2.543], "birefringence": 0.231, "reflectance_below_the_gap": 0.174, "electronic_polarisability_Å3_per_formula_unit": 13.9, "electronic_permittivity_tensor": [[5.45, 0, -0.33], [0, 5.9, 0], [-0.33, 0, 6.36]], "born_charges_e": [{"site": "Y", "mean": 3.9, "tensor": [[3.89, 0, 0], [0, 3.75, 0], [0.16, 0, 4.05]]}, {"site": "Sc", "mean": 3.99, "tensor": [[3.76, 0, -0.27], [0, 3.85, 0], [-0.46, 0, 4.37]]}, {"site": "O1", "mean": -2.93, "tensor": [[-2.72, 0, -0.26], [0, -2.89, 0], [-0.35, 0, -3.18]]}, {"site": "O2", "mean": -2.75, "tensor": [[-2.85, 0, 0.36], [0, -2.76, 0], [0.49, 0, -2.63]]}, {"site": "Te", "mean": -2.21, "tensor": [[-2.08, 0, 0.17], [0, -1.94, 0], [0.16, 0, -2.61]]}]}, "ground_state": {"method": "r²SCAN", "program": "dft", "energy_above_hull_meV_per_atom": 4, "magnetic_order": "none"}, "notes_on_the_results": {"notes": ["Those differ slightly, which adds to the error of any difference between the runs, and can by itself fail a check.", "The field's k-mesh was a little too coarse. So HSE06's response is corrected by two thirds of the change that r²SCAN shows from that mesh to a converged one, since HSE06's electronic permittivity changed by about that share in our tests. Uncorrected, the mean electronic permittivity is 5.81."]}, "run_times": {"this_property": ["HSE06 single point (10 atoms, 32 k-points): 12 s on 16 vCPUs (AMD EPYC).", "HSE06 DFPT permittivity and Born charges with their ground state (10 atoms, 32 k-points): 11 min on 16 vCPUs (AMD EPYC).", "r²SCAN DFPT permittivity and Born charges with their ground state (10 atoms, 32 k-points): 38 s on 16 vCPUs (AMD EPYC).", "r²SCAN DFPT permittivity and Born charges with their ground state (10 atoms, 80 k-points, further k-points of its own for the field's response): 35 s on 16 vCPUs (AMD EPYC).", "Together these used 3.2 vCPU-hours."]}}